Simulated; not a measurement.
{"formula": "CsRb2PuF6", "space_group": "P2_1/c", "property": "band gap", "method": {"name": "HSE06, without phonons or spin–orbit coupling", "program": "dft", "known_error": "We have no test on such magnets, and in our tests on four magnetic dioxides of actinides HSE06 missed the measured gap by 0.3 eV on average."}, "notes": ["Spin–orbit coupling, which is left out, splits a partly filled f shell, and may change this gap markedly.", "The remaining notes are on the crystal's structure and ground state.", "A partly filled 5f shell has several states in r²SCAN, and a calculation can end in one that is up to 0.1 eV per atom above the lowest, with another gap and another ranking of the magnetic orders.", "r²SCAN puts the filled 5f levels of plutonium too high and the empty ones too low, so the real gap may be much wider than r²SCAN's, as it was by 1.5 to 2 eV in our tests of three dioxides.", "r²SCAN can choose the wrong magnetic order, or give one to a crystal that really has none."], "caution": "The crystal's structure or ground state is in some doubt; see the notes after the results.", "values": {"band_gap_eV": 3.29, "gap_type": "direct", "valence_top_at": "Γ", "conduction_bottom_at": "Γ", "least_direct_gap_eV": 3.29, "band_gap_with_spin_orbit_eV": null}, "structure": {"cell": {"a": 6.803, "b": 7.147, "c": 11.478, "beta": 124.02}, "sites": [["Cs", "2a", 0, 0, 0], ["Rb", "4e", 0.2161, 0.0416, 0.7296], ["Pu", "2d", 0.5, 0, 0.5], ["F", "4e", 0.1843, 0.1557, 0.4712], ["F", "4e", 0.2325, 0.7475, 0.8969], ["F", "4e", 0.4188, 0.1011, 0.2891]], "relaxed_in": "r²SCAN", "starting_structure": "a calculated one from the Alexandria database"}, "ground_state": {"method": "r²SCAN", "program": "dft", "energy_above_hull_meV_per_atom": 33, "band_gap_eV": 1.34, "band_gap_with_spin_orbit_eV": 1.07, "magnetic_order": "ferromagnetic", "kind_of_order_is_decided_in_this_method": false}, "notes_on_the_results": {"notes": ["Both edges belong to the majority spin.", "HSE06 with spin–orbit coupling isn't set up here for magnets. The change that the coupling makes in r²SCAN would leave a gap of 3.03 eV, but what it does to this partly filled shell there needn't hold in HSE06.", "The remaining notes are on the crystal's structure and ground state.", "The ground state's moments on plutonium are the spins alone, without the orbital moments that spin–orbit coupling brings. The real moments on plutonium, and their order, may be quite different, or they may vanish.", "The magnetic order is undecided, since the lowest states are too close to rank with confidence."]}, "run_times": {"this_property": ["HSE06 single point with band energies, 2 runs (20 atoms, 18 k-points, bands at 7 k-points, spin-polarised): 18 to 19 min each on 16 vCPUs (Intel Xeon).", "PBEsol+U single point, 2 runs (20 atoms, 8 k-points, spin-polarised): 30 to 81 s each on 4 vCPUs (Intel Xeon).", "PBEsol+U search for the lowest filling of the orbitals (20 atoms, 8 k-points, spin-polarised, light settings): 3.2 min on 4 vCPUs (Intel Xeon).", "Together these used 10 vCPU-hours."]}}